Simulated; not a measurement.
{"formula": "CaV(BO3)2", "space_group": "P-1", "property": "magnetic ground state among collinear orders", "method": {"name": "r²SCAN+U (U = 1 eV on V)", "program": "dft", "known_error": "On oxides and halides with a U in our tests, it told rightly whether a magnet has a net moment or is an antiferromagnet in 158 of 184, missed measured ordered moments by 0.3 μB on average, and gave an order to 10 of 11 that really have none. Its competing phases and elements may have used one too. Put on one zero, their energies agreed within 0.13 meV per atom in nine of ten, but about one magnetic run in fifty ended in another state."}, "notes": ["The moments are spins alone, and a site's is that within a sphere whose radius is about 0.4 of its atom's shortest bond.", "A U can give moments to a compound with one d electron that really has none, as it does the metal SrVO₃, and VO₂, whose ions really pair."], "caution": "Some of these results are doubtful; see the notes after them.", "values": {"magnetic_order": "ferromagnetic", "kind_of_order_is_decided_in_this_method": false, "net_moment_μB_per_formula_unit": 1.0, "magnetisation_T": 0.11, "site_moments_μB": {"V": 0.82}, "list_of_orders": [{"order": "parallel spins", "energy_meV_per_magnetic_atom": 0}, {"order": "spins opposed in none of the V–V pairs at 4.74 Å, none at 4.76 Å and all at 5.86 Å", "energy_meV_per_magnetic_atom": 0.0}, {"order": "spins opposed in none of the V–V pairs at 4.74 Å, all at 4.76 Å and all at 5.86 Å", "energy_meV_per_magnetic_atom": 0.5}, {"order": "spins opposed in none of the V–V pairs at 4.74 Å, all at 4.76 Å and none at 5.86 Å", "energy_meV_per_magnetic_atom": 0.5}, {"order": "spins opposed in all of the V–V pairs at 4.74 Å, all at 4.76 Å and none at 5.86 Å", "energy_meV_per_magnetic_atom": 0.9}]}, "structure": {"cell": {"a": 4.742, "b": 4.759, "c": 5.856, "alpha": 113.66, "beta": 89.93, "gamma": 119.01}, "sites": [["Ca", "1a", 0, 0, 0], ["V", "1f", 0.5, 0, 0.5], ["B", "2i", 0.2359, 0.4769, 0.7106], ["O", "2i", 0.0677, 0.5632, 0.2795], ["O", "2i", 0.2894, 0.2158, 0.7132], ["O", "2i", 0.4985, 0.2132, 0.2781]], "relaxed_in": "r²SCAN+U (U = 1 eV on V)", "starting_structure": "a calculated one from the Alexandria database"}, "ground_state": {"method": "r²SCAN+U", "program": "dft", "energy_above_hull_meV_per_atom": 38}, "notes_on_the_results": {"notes": ["By their coarse meshes of k-points, the list's energies can be several meV off.", "The magnetic order is undecided, since the lowest states are too close to rank with confidence. One of them has opposed spins and no net moment, and the values are for another.", "This is the lowest state found from ten collinear starts. The list's distances and energies, per V, are from rougher runs with fewer k-points, on the structure relaxed from parallel spins. With the full k-points, and relaxed only where that promised a gain, the best other state lies within 0.1 meV per V of it. The gap depends on the order: in r²SCAN+U and on the same k-points, another state, with opposed spins and no net moment, has a gap that is 0.18 eV wider. In the rougher runs, an opposed order at +1.1 meV per V has a gap in r²SCAN+U that is 0.29 eV wider than parallel spins'. The list leaves out further states, from +1.0 up.", "The electrons with a U may settle in several states, and this is the lowest that a search found in this cell."]}}